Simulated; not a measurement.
{"formula": "Ba3GaN3", "space_group": "P6_3/m", "property": "effective masses", "method": {"name": "r²SCAN without spin–orbit coupling or phonons, as the bare bands' conductivity masses, averaged over each edge's carriers at 300 K", "program": "The DFT code and BoltzTraP2 26.3.1"}, "notes": ["A carrier's mass is the harmonic mean over directions.", "The distance to the next band is the least at one k-point, among the states within 0.1 eV of the edge."], "caution": "Some of these results are doubtful; see the notes after them.", "structure": {"cell": {"a": 8.013, "c": 5.764}, "sites": [["Ba", "6h", 0.3615, 0.0691, 0.25], ["Ga", "2c", "1/3", "2/3", 0.25], ["N", "6h", 0.1085, 0.6914, 0.25]], "relaxed_in": "r²SCAN", "starting_structure": "a calculated one from the Materials Project"}, "values": {"electron_mass_mₑ": 0.28, "electron_masses_by_direction_mₑ": {"in the ab plane": 0.22, "along c": 0.63}, "electron_density_of_states_mass_mₑ": 0.3, "effective_density_of_conduction_states_at_300_K_per_cm3": 4.1e+18, "conduction_bottom_at": "Γ", "distance_to_the_next_conduction_band_eV": 1.05, "hole_mass_mₑ": 1.3, "hole_masses_by_direction_mₑ": {"in the ab plane": 13, "along c": 0.46}, "hole_density_of_states_mass_mₑ": 5.0, "effective_density_of_valence_states_at_300_K_per_cm3": 2.8e+20, "valence_top_at": "K", "distance_to_the_next_valence_band_eV": 0.01}, "ground_state": {"method": "r²SCAN", "program": "dft", "energy_above_hull_meV_per_atom": 0, "magnetic_order": "none"}, "notes_on_the_results": {"notes": ["The gap of these bands, 0.63 eV, is well under HSE06's with spin–orbit coupling, 1.17, so a light band's mass is probably too light.", "The remaining notes are on the crystal's structure and ground state.", "At its size, the gap in r²SCAN is typically 20 to 40% too narrow, by our tests, and can be under half the real one."], "on_the_method": {"known_error": "These bands' gap is far from HSE06's, which our tests don't cover, and a light band's mass can then be off by a factor of two or more."}}, "run_times": {"this_property": ["r²SCAN single point with band energies (14 atoms, 96 k-points, bands at 20 k-points): 16 s on 4 vCPUs (AMD EPYC).", "r²SCAN single point with band energies, 5 runs (14 atoms, 96 k-points): from 9 s (bands at 39 k-points) to 16 s (bands at 320 k-points) on 16 vCPUs (AMD EPYC), summing to 63 s.", "BoltzTraP2, band interpolation and Boltzmann transport (14 atoms, 9 bands, 384 irreducible k-points): 21 s on 4 vCPUs (AMD EPYC).", "Together these used 19 vCPU-minutes."]}}